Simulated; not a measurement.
{"formula": "Li3In(BO3)2", "space_group": "P2_1/c", "property": "effective masses", "method": {"name": "r²SCAN without spin–orbit coupling or phonons, as the bare bands' conductivity masses, averaged over each edge's carriers at 300 K", "program": "The DFT code and BoltzTraP2 26.3.1", "known_error": "We have no test on bands as narrow as its holes', whose masses depend strongly on the functional, and whose real carriers often hop as small polarons, while in our tests the electrons' masses of 12 semiconductors were 8% off HSE06's."}, "notes": ["A carrier's mass is the harmonic mean over directions.", "The distance to the next band is the least at one k-point, among the states within 0.1 eV of the edge.", "The remaining notes are on the crystal's structure and ground state.", "The gap in r²SCAN is typically 20 to 30% too narrow, by our tests."], "values": {"electron_mass_mₑ": 0.63, "electron_masses_by_direction_mₑ": {"at 29° from [101]": 0.54, "at 15° from [10−1]": 0.67, "along b": 0.7}, "electron_density_of_states_mass_mₑ": 0.62, "effective_density_of_conduction_states_at_300_K_per_cm3": 1.2e+19, "conduction_bottom_at": "Γ", "distance_to_the_next_conduction_band_eV": 0.95, "hole_mass_mₑ": 6.0, "hole_masses_by_direction_mₑ": {"at 8° from [10−1]": 2.4, "at 26° from the normal to the bc plane": 17, "along b": 48}, "hole_density_of_states_mass_mₑ": 9.3, "effective_density_of_valence_states_at_300_K_per_cm3": 7.2e+20, "valence_top_at": "Γ", "distance_to_the_next_valence_band_eV": 0.0}, "structure": {"cell": {"a": 5.179, "b": 8.94, "c": 11.277, "beta": 116.64}, "sites": [["Li", "4e", 0.0171, 0.0234, 0.1765], ["Li", "4e", 0.0492, 0.6591, 0.8802], ["Li", "4e", 0.4152, 0.0119, 0.5911], ["In", "4e", 0.4678, 0.6679, 0.6224], ["B", "4e", 0.0456, 0.1731, 0.3805], ["B", "4e", 0.4628, 0.1711, 0.1306], ["O", "4e", 0.1028, 0.185, 0.8468], ["O", "4e", 0.1812, 0.656, 0.0872], ["O", "4e", 0.2061, 0.0514, 0.3815], ["O", "4e", 0.3169, 0.6671, 0.4078], ["O", "4e", 0.3276, 0.0424, 0.1377], ["O", "4e", 0.3745, 0.196, 0.6638]], "relaxed_in": "r²SCAN", "starting_structure": "a measured one from the Crystallography Open Database"}, "ground_state": {"method": "r²SCAN", "program": "dft", "energy_above_hull_meV_per_atom": 5, "magnetic_order": "none"}, "run_times": {"this_property": ["r²SCAN single point with band energies, 6 runs (48 atoms, 24 k-points): from 16 s (bands at 38 k-points) to 63 s (bands at 320 k-points) on 16 vCPUs (AMD EPYC), summing to 4.2 min.", "BoltzTraP2, band interpolation and Boltzmann transport (48 atoms, 9 bands, 533 irreducible k-points): 16 s on 4 vCPUs (AMD EPYC).", "Together these used 68 vCPU-minutes."]}}